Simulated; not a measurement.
{"formula": "CuTa2O6", "space_group": "Pmmm", "property": "band gap and magnetic moments under pressure", "method": {"name": "r²SCAN, from cells of slightly less and more volume with the shape and atoms relaxed, at 0 K", "program": "dft", "known_error": "In our tests of r²SCAN on nine mostly stiff crystals without moments, the gap's dE/d ln V was on average 1.0 eV from the measured one and its dE/dP 7 meV per GPa, though a soft crystal's error per GPa can be many times that, and those tests say nothing of a magnet's slopes."}, "notes": ["The slopes leave out spin–orbit coupling, which can change them.", "The remaining notes are on the crystal's structure and ground state.", "r²SCAN can choose the wrong magnetic order, or give one to a crystal that really has none."], "caution": "Some of these results are doubtful; see the notes after them.", "values": {"gap_slope_with_pressure_meV_per_GPa": 0.2, "gap_slope_with_log_volume_eV": -0.05, "least_direct_gap_slope_with_log_volume_eV": null, "log_moment_slope_with_log_volume": 0.13, "hydrostatic_bulk_modulus_GPa": 195}, "structure": {"cell": {"a": 7.483, "b": 7.516, "c": 7.552}, "sites": [["Cu", "1a", 0, 0, 0], ["Cu", "1b", 0.5, 0, 0], ["Cu", "1c", 0, 0, 0.5], ["Cu", "1f", 0.5, 0.5, 0], ["Ta", "8A", 0.2522, 0.255, 0.2535], ["O", "4u", 0, 0.1876, 0.1817], ["O", "4v", 0.5, 0.2874, 0.3104], ["O", "4w", 0.3118, 0, 0.1828], ["O", "4x", 0.1948, 0.5, 0.2932], ["O", "4y", 0.3131, 0.3164, 0], ["O", "4z", 0.1873, 0.1811, 0.5]], "relaxed_in": "r²SCAN", "starting_structure": "a calculated one from the Open Quantum Materials Database"}, "ground_state": {"method": "r²SCAN", "program": "dft", "energy_above_hull_meV_per_atom": 2, "band_gap_eV": 1.02, "band_gap_with_spin_orbit_eV": 1.02, "magnetic_order": "ferrimagnetic", "kind_of_order_is_decided_in_this_method": false}, "notes_on_the_results": {"notes": ["With 2% less and more volume (steps of 0.02 in ln V), and the shape and atoms relaxed, in the same magnetic order, the pressure changes by +4.03 and −3.76 GPa, which is a bulk modulus of 195 GPa. Each 1% of volume changes a by 0.33%, b by 0.33% and c by 0.35%.", "The r²SCAN gap changes by −1 meV when squeezed and by −2 meV when stretched, so dE/d ln V is −0.05 eV and dE/dP is 0.2 meV per GPa. The two sides differ, so that slope is rough.", "The least direct gap changes by −27 meV when squeezed and by +10 meV when stretched. Those make no single slope. The squeezed side alone gives a dE/d ln V of 1.34 eV and the stretched side 0.50, and neither counts as a result.", "The integral of the spin density's size, which is 0.12 μB per atom, changes by −0.25% when squeezed and by +0.26% when stretched, so d ln m/d ln V is 0.13.", "A slope of under 1 eV in the volume is within the method's error, so even its sign is unsure.", "The remaining notes are on the crystal's structure and ground state.", "The magnetic order is undecided, since the lowest states are too close to rank with confidence. Its opposed Cu moments are equal, as in an antiferromagnet, and it counts as ferrimagnetic only because no symmetry relates their sites.", "Without a U, the gap in r²SCAN of a compound with moments on an open d shell can be several times too narrow."]}, "run_times": {"this_property": ["r²SCAN relaxation in a fixed cell, 6 runs (36 atoms, 96 k-points, spin-polarised): from 46 s to 1.7 min (both of those: 4 steps) on 16 vCPUs (AMD EPYC), summing to 6.8 min.", "r²SCAN single point with band energies, 3 runs (36 atoms, 96 k-points, bands at 50 k-points, spin-polarised): 53 to 60 s each on 16 vCPUs (AMD EPYC), summing to 2.8 min.", "Together these used 2.6 vCPU-hours."]}}